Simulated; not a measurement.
{"material": "amorphous In₃₈Sn₃₁Zn₃₁ oxide", "family": "amorphous oxide semiconductors", "design": {"base": "Zn", "second": "In", "second_percent": 38, "third": "Sn", "third_percent": 31, "fourth": null, "fourth_percent": 0}, "nominal_atomic_percent": {"In": 15.2, "O": 60.0, "Sn": 12.4, "Zn": 12.4}, "method": "The learned potential PET-MAD-S 1.6 cooled 6 melts of about 105 atoms (starting temperature 3400 to 4200 K) at 74 to 230 K/ps, with its pressure corrected to DFT's, to 45% of their starting temperature, and then to 300 K in a few ps. r²SCAN+rVV10 then relaxed each glass's atoms and volume at 0 K. Springs kept the hot anions from pairing. So fast a quench leaves more disorder than a real glass has, and the composition may really crystallise or unmix. VASP then calculated the cells in r²SCAN+rVV10 at one k-point, without spin. A cell counts as relaxed if no force is over 0.15 eV/Å. A learned potential proposes how the ions follow a strain or a field, and directions in which it slides are pinned. That can leave one cell's modulus a fifth too high. The moduli are Voigt's averages, an upper bound. Neighbours are counted within 1.32 times the cation's usual distance to its three nearest anions, and their means are over the cations. The mean bond length averages each kind of bond's median. The formation energy is from the elements' crystals and molecules, whose runs had their own cutoff and k-meshes, with no correction. The electrons' responses are plain r²SCAN's. ε∞ is from our DFT code, by perturbation theory on a 3×3×3 mesh, with the cells as VASP had relaxed them. The ions' part of κ is VASP's, with Born charges from a finite field at one k-point. The spectrum is VASP's, of independent electrons on a 3×3×3 mesh, with the empty bands raised by HSE06's shift. Tauc's line is fitted where α is 30,000 to 200,000 per cm, and no gap is given where it ends well below the cells' lowest transitions. The index is at 633 nm, from our DFT code's ε∞, with that spectrum's dispersion.", "check_against_measurements": {"summary": "Against measurements on dense films and bulk glasses of oxides and oxynitrides, this method's mean error, and its root-mean-square error in a change, were: density 1% low and 5% (45 cases); Young's modulus 18% low and 21% (29 cases); index 1% high and 3% (34 cases); dielectric constant κ 3% low and 37% (76 cases); Tauc gap 13% low and 23% (31 cases, and 1 with no value). Over amorphous materials of all sorts, they were 1% high and 2% for 50 bond lengths, and 1% high and 13% for 53 coordination numbers. No formation energy or thermal conductivity was compared. Those cases had ε∞ from VASP's finite field at one k-point, so the index and κ with our DFT code's ε∞ haven't been compared with measurements.", "properties": {"density": {"bar": "met", "least_change_taken_as_resolved": "12%"}, "Young's modulus": {"bar": "missed, with an error in a change of 21% (23% among films), against a bar of 11% and 64% for predicting no change", "least_change_taken_as_resolved": "26%"}, "refractive index": {"bar": "missed, with an error in a change of 4.1% among films, against a bar of 3.5% and 19% for predicting no change", "least_change_taken_as_resolved": "7%"}, "dielectric constant κ": {"bar": "missed, with an error in a change of 37% (45% among films), against a bar of 15% and 90% for predicting no change", "least_change_taken_as_resolved": "57%"}, "mean bond length": {"bar": "missed, with an error in a change of 2.7% among films, against a bar of 2% and 22% for predicting no change", "least_change_taken_as_resolved": "4%"}, "mean coordination number": {"bar": "missed, with an error in a change of 13% (15% among films), against a bar of 10% and 69% for predicting no change", "least_change_taken_as_resolved": "17%"}}}, "density_g_per_cm3": {"mean": 6.56, "standard_error": 0.026, "cells": 6}, "youngs_modulus_gpa": {"mean": 113.472, "standard_error": 2.813, "cells": 6}, "refractive_index": {"mean": 2.17, "standard_error": 0.006, "cells": 4}, "static_dielectric_constant": {"mean": 15.766, "standard_error": 0.432, "cells": 4}, "mean_coordination": {"mean": 5.393, "standard_error": 0.032, "cells": 6}, "mean_bond_length_angstrom": {"mean": 2.093, "standard_error": 0.003, "cells": 6}, "formation_energy_ev_per_atom": {"mean": -1.725, "standard_error": 0.004, "cells": 6}, "reuss_lower_bound_on_youngs_modulus_gpa": 104.6, "neighbours": {"In": {"O": {"number": 5.76, "median_distance_angstrom": 2.172}}, "O": {"In": {"number": 1.463, "median_distance_angstrom": 2.172}, "Sn": {"number": 1.198, "median_distance_angstrom": 2.062}, "Zn": {"number": 0.934, "median_distance_angstrom": 2.009}}, "Sn": {"O": {"number": 5.808, "median_distance_angstrom": 2.062}}, "Zn": {"O": {"number": 4.526, "median_distance_angstrom": 2.009}}}, "notes_on_the_results": {"remarks": ["1 of the 6 melts showed Bragg peaks at first, and ended amorphous only when cooled again, faster.", "HSE06's highest filled and lowest empty levels at Γ, which may be a defect's, lie 2.19, 2.02, 1.98, 2.01 eV apart in the cells. It puts the six levels on each side of the gap 1.16 eV further apart, on average, than r²SCAN does.", "No Tauc gap is given, since the fitted line ends below the cells' lowest transitions.", "The cells' own indices are 2.154, 2.183, 2.171, 2.173, and those cells' mean density is 6.587 g/cm³."]}, "run_times": ["r²SCAN response to a field in our DFT code, 4 runs (105 atoms): 31 to 35 s each on one H100."]}